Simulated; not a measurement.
{"formula": "Ba2SrTe3", "space_group": "Immm", "property": "dielectric response", "method": {"name": "r²SCAN perturbation theory for the field, and r²SCAN+rVV10 finite displacements for the vibrations, at 0 K", "program": "dft", "known_error": "In our tests against measurements, in r²SCAN, electronic permittivities of main-group and closed-shell compounds were typically 4% too high (65 crystals), and static ones under 20 were 4% off (85, mostly measured at room temperature)."}, "notes": ["The indices and the reflectance, at normal incidence, hold well below the gap and above the vibrations, and the polarisability is by Clausius and Mossotti's relation. A single permittivity is a mean over directions, and the single index and the reflectance follow from the mean electronic permittivity. The principal indices are listed lowest first, and the birefringence is their spread.", "Tensors have x along a and y in the plane of a and b, and a Born tensor is that of the atom at its site's listed position, with a row for each direction of the field. An element's sites are numbered in the structure's order.", "The listed frequencies are harmonic, at Γ and transverse, with each degenerate set given once. Stability away from Γ wasn't calculated.", "The values leave out spin–orbit coupling.", "The remaining notes are on the crystal's structure and ground state.", "The gap in r²SCAN+rVV10 is typically 20 to 30% too narrow, by our tests.", "With spin–orbit coupling a gap in r²SCAN+rVV10 is usually too narrow, so it needn't be nearer the real one than the gap without."], "structure": {"cell": {"a": 4.873, "b": 6.917, "c": 14.644}, "sites": [["Ba", "4i", 0, 0, 0.3322], ["Sr", "2a", 0, 0, 0], ["Te", "2d", 0.5, 0, 0.5], ["Te", "4j", 0.5, 0, 0.1593]], "relaxed_in": "r²SCAN+rVV10", "starting_structure": "a calculated one from the Alexandria database"}, "values": {"static_permittivity": 11.0, "electronic_permittivity": 5.39, "ionic_permittivity": 5.66, "refractive_index": 2.32, "principal_refractive_indices": [2.32, 2.32, 2.323], "birefringence": 0.004, "reflectance_below_the_gap": 0.158, "electronic_polarisability_Å3_per_formula_unit": 35.0, "static_permittivity_tensor": [[10.9, 0, 0], [0, 11.4, 0], [0, 0, 10.9]], "electronic_permittivity_tensor": [[5.38, 0, 0], [0, 5.38, 0], [0, 0, 5.4]], "born_charges_e": [{"site": "Ba", "mean": 2.53, "tensor": [[2.49, 0, 0], [0, 2.53, 0], [0, 0, 2.56]]}, {"site": "Sr", "mean": 2.38, "tensor": [[2.44, 0, 0], [0, 2.36, 0], [0, 0, 2.33]]}, {"site": "Te1", "mean": -2.48, "tensor": [[-2.49, 0, 0], [0, -2.41, 0], [0, 0, -2.54]]}, {"site": "Te2", "mean": -2.47, "tensor": [[-2.47, 0, 0], [0, -2.5, 0], [0, 0, -2.45]]}], "infrared_active_frequencies_cm-1": [63, 69, 88, 93, 101, 107, 108, 112, 119], "permittivity_that_each_adds": [0.08, 0.16, 0.41, 1.16, 0.19, 1.16, 1.48, 0.76, 0.25], "other_optical_frequencies_cm-1": [58, 65, 86, 90, 105, 115], "highest_polar_longitudinal_frequency_cm-1": 151}, "ground_state": {"method": "r²SCAN+rVV10", "program": "dft", "energy_above_hull_meV_per_atom": 11, "magnetic_order": "none"}, "notes_on_the_results": {"notes": ["Of the 5.66 that the ions add to the mean permittivity, 1.48 comes from the vibration at 108 cm⁻¹ (kinetic energy 53% Sr and 38% Te), 1.16 from that at 107 cm⁻¹ (64% Te and 32% Ba) and 1.16 from that at 93 cm⁻¹ (67% Sr and 33% Te). The lowest vibration that adds 0.1 or more is at 69 cm⁻¹ (50% Te, 27% Ba and 23% Sr), and adds 0.16. The polar vibrations' mean frequency, weighted by what each adds and taken over inverse squares, is 101 cm⁻¹.", "The lowest optical vibration's kinetic energy is 50% Te and 50% Ba, and the highest one's 79% Sr and 15% Te.", "The structure's symmetry forbids piezoelectricity."]}, "run_times": {"this_property": ["r²SCAN+rVV10 finite-difference Γ-point phonons with their ground state (6 atoms, 64 k-points): 15 s on 16 vCPUs (AMD EPYC).", "r²SCAN DFPT permittivity and Born charges with their ground state (6 atoms, 64 k-points, further k-points of its own for the field's response): 17 s on 16 vCPUs (AMD EPYC).", "Together these used 8.5 vCPU-minutes."]}}